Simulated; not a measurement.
{"formula": "MgRh", "space_group": "Pm-3m", "property": "pair of antisites", "of": {"defect": "Mg and Rh on each other's sites", "charge": 0}, "method": {"name": "r²SCAN supercell, relaxed in a fixed cell", "program": "dft", "known_error": "It wasn't checked against measurement; in our tests larger cells changed it by up to 0.52 eV, and may change it by more where the two atoms aren't neighbours or leave their sites."}, "notes": ["Two nearby atoms of unlike elements, from among Mg and Rh, were exchanged in a supercell of 54 atoms that repeats every 9.3 Å, and all atoms were relaxed in the fixed cell."], "structure": {"cell": {"a": 3.09}, "sites": [["Mg", "1a", 0, 0, 0], ["Rh", "1b", 0.5, 0.5, 0.5]], "relaxed_in": "r²SCAN", "starting_structure": "a measured one from the Crystallography Open Database"}, "values": {"energy_to_exchange_two_nearby_atoms_eV": 1.25}, "ground_state": {"method": "r²SCAN", "program": "dft", "energy_above_hull_meV_per_atom": 0, "magnetic_order": "none"}, "notes_on_the_results": {"notes": ["The pair is Mg–Rh (2.68 Å), whose exchange takes 1.25 eV.", "The mean distance to the atoms that were nearest to each site goes from 2.68 to 2.63 Å with Rh on Mg's site (7 Rh and 1 Mg) and from 2.68 to 2.79 Å with Mg on Rh's site (1 Rh and 7 Mg, which end at 2.66 to 2.82 Å).", "A learned potential (PET-OMat) gave DFT its first guess, and found no other low minimum by pushing the atoms around this pair, leaving aside any in which it goes back."]}, "run_times": {"this_property": ["The learned potential PET-OMat, relaxations of a supercell with an antisite pair (54 atoms, 1 defect position): 36 s on 16 vCPUs (AMD EPYC).", "r²SCAN relaxation in a fixed cell (54 atoms, 3×3×3 k-mesh, 4 steps): 4 s on one H100 GPU.", "r²SCAN relaxation in a fixed cell (54 atoms, 3×3×3 k-mesh, 4 steps): 39 s on 16 vCPUs (Intel Xeon).", "r²SCAN single point, 2 runs (54 atoms, 3×3×3 k-mesh, spin-polarised): 5 s each on one H100 GPU.", "r²SCAN single point, 2 runs (2 atoms): 3 s (6,912 k-points) and 3 s (9×9×9 k-mesh) on 4 vCPUs (Intel Xeon 6975P-C).", "r²SCAN single point (54 atoms, 256 k-points): 4.8 min on 16 vCPUs (Intel Xeon).", "Together these used 98 vCPU-minutes and 13 s of an H100.", "Its runs, timed or not, include those on the perfect crystal."]}}